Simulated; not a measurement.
{"formula": "Sr2BiVO6", "space_group": "Cmc2_1", "property": "orbital make-up of the electronic states", "method": {"name": "r²SCAN, with Löwdin's projections of the states", "program": "our DFT code", "known_error": "In our tests on 61 crystals, our DFT code and VASP agreed within 0.05 eV on a centre and 1 point on a share nine times in ten, but another choice of orbitals often changes a share by 10 to 60% of itself, and typically moves a centre by 0.1 eV, or by 0.3 for an early metal's d and 0.7 for a metal's p."}, "notes": ["Our DFT code projects the states on free atoms' orbitals, made orthogonal by Löwdin's method, and our own script averages over energy, so counts and shares are approximate.", "A shell's centre is the mean energy of the middle 80% of its filled states, over all its element's atoms, and its marks are the means around their 10% and 90% points. Its count includes its share of the bonds, so a formally empty shell has one too.", "What a shell has below the lowest energy that is counted, as in the 2s bands of N, O and F, is left out, so its count can be short.", "Energies are from the valence-band top, and states are counted down to −12 eV, or −17 for Bi 6s. A shell may have gaps between its marks, so its centre is a mean and needn't be a level. Weight in a distant band can pull a mark far out, and the centre too.", "The shares of the highest filled and the lowest empty state are means over any states that are degenerate with them. Those within 0.3 eV can differ, since a flatter band nearby can outweigh that state.", "The rest of the states lies in shells that aren't named, such as most elements' outer s, or in no orbital, as between the atoms. Most metals' empty p shells aren't projected on, so their neighbours' counts and shares take in part of that weight.", "The empty d shell of Sr is projected on for the shares, and not for the counts.", "The d shell of Sr is wide enough to take in part of the neighbours' states, so its weight in the filled states can be too high.", "These states are calculated without spin–orbit coupling, which would split Bi 6p.", "The remaining notes are on the crystal's structure and ground state.", "With spin–orbit coupling a gap in r²SCAN is usually too narrow, so it needn't be nearer the real one than the gap without."], "values": {"filled_shells": {"Bi 6s": {"electrons_per_atom": 1.7, "centre_eV": -8.04, "lower_mark_eV": -9.7, "upper_mark_eV": -1.0}, "Bi 6p": {"electrons_per_atom": 1.4, "centre_eV": -3.01, "lower_mark_eV": -4.2, "upper_mark_eV": -0.8}, "V 3d": {"electrons_per_atom": 3.0, "centre_eV": -3.65, "lower_mark_eV": -4.0, "upper_mark_eV": -2.9}, "O 2p": {"electrons_per_atom": 5.0, "centre_eV": -2.35, "lower_mark_eV": -3.9, "upper_mark_eV": -1.0}}, "shares_within_0.3_eV_of_the_valence_band_top_percent": {"O 2p": 68, "Bi 6s": 16, "Bi 6p": 10, "Sr 4d": 3, "V 3d": 1, "the rest": 2}, "shares_within_0.3_eV_of_the_conduction_band_bottom_percent": {"V 3d": 66, "O 2p": 24, "Sr 4d": 4, "Bi 6p": 2, "the rest": 4}, "shares_of_the_highest_filled_state_percent": {"O 2p": 69, "Bi 6s": 16, "Bi 6p": 9, "Sr 4d": 3, "V 3d": 1, "the rest": 3}, "shares_of_the_lowest_empty_state_percent": {"V 3d": 45, "Bi 6p": 21, "O 2p": 16, "Sr 4d": 6, "the rest": 12}}, "structure": {"cell": {"a": 9.411, "b": 12.299, "c": 5.716}, "sites": [["Sr", "8b", 0.1968, 0.1094, 0], ["Bi", "4a", 0, 0.4164, 0.0179], ["V", "4a", 0, 0.1846, 0.4513], ["O", "4a", 0, 0.0552, 0.336], ["O", "4a", 0, 0.1874, 0.7507], ["O", "8b", 0.1431, 0.4951, 0.7572], ["O", "8b", 0.1475, 0.2456, 0.3352]], "relaxed_in": "r²SCAN", "starting_structure": "a calculated one from the Open Quantum Materials Database"}, "ground_state": {"method": "r²SCAN", "program": "our DFT code", "energy_above_hull_meV_per_atom": 0, "magnetic_order": "none"}, "notes_on_the_results": {"notes": ["The remaining notes are on the crystal's structure and ground state.", "Without spin–orbit coupling, a wide gap in r²SCAN of an oxide of Bi is typically within about 10% of the measured edge of absorption."]}, "run_times": {"this_property": ["Our DFT code, r²SCAN single point with density of states, 2 runs (20 atoms, 80 k-points, 640-point k-mesh for the density of states): 76 to 77 s each on 16 vCPUs (AMD EPYC).", "Of these, the runs added for the analysis of the shells (methods run: r²SCAN) used 21 vCPU-minutes.", "Of these, the runs added for the analysis of the band edges (methods run: r²SCAN) used 20 vCPU-minutes.", "A calculation may also rest on runs that weren't added for it."]}}